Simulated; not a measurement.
{"formula": "Ba2MgZn4Al3", "space_group": "P-4m2", "property": "orbital make-up of the electronic states", "method": {"name": "r²SCAN, with Löwdin's projections of the states", "program": "our DFT code", "known_error": "In our tests on 61 crystals, our DFT code and VASP agreed within 0.05 eV on a centre and 1 point on a share nine times in ten, but another choice of orbitals often changes a share by 10 to 60% of itself, and typically moves a centre by 0.1 eV, or by 0.3 for an early metal's d and 0.7 for a metal's p."}, "notes": ["Our DFT code projects the states on free atoms' orbitals, made orthogonal by Löwdin's method, and our own script averages over energy, so counts and shares are approximate.", "A shell's centre is the mean energy of the middle 80% of its filled states, over all its element's atoms, and its marks are the means around their 10% and 90% points. Its count includes its share of the bonds, so a formally empty shell has one too.", "In our tests against measurement (in arXiv:1505.05245 and arXiv:2007.11150), r²SCAN put the d states of Zn and Cd 1.6 to 3.2 eV too high.", "Energies are from the Fermi level, and states are counted down to −17 eV. A shell may have gaps between its marks, so its centre is a mean and needn't be a level. Weight in a distant band can pull a mark far out, and the centre too.", "Densities of states are of both spins, and are converged to about 5%, except beside narrow peaks and in dips. Those at the Fermi level are averaged over about 0.1 eV, so beside a steep edge they take in its tail.", "The rest of the states lies in shells that aren't named, such as most elements' outer s, or in no orbital, as between the atoms. Most metals' empty p shells aren't projected on, so their neighbours' counts and shares take in part of that weight.", "The empty d shell of Ba is projected on for the shares, and not for the counts.", "The d shell of Ba is wide enough to take in part of the neighbours' states, so its weight at the Fermi level can be too high.", "These states are calculated without spin–orbit coupling, which would split Ba 5p."], "caution": "The crystal's structure or ground state is in some doubt; see the notes after the results.", "values": {"filled_shells": {"Ba 5p": {"electrons_per_atom": 6.0, "centre_eV": -13.35, "lower_mark_eV": -13.5, "upper_mark_eV": -12.7}, "Zn 3d": {"electrons_per_atom": 10.0, "centre_eV": -7.29, "lower_mark_eV": -7.5, "upper_mark_eV": -7.2}, "Al 3p": {"electrons_per_atom": 3.3, "centre_eV": -1.94, "lower_mark_eV": -6.0, "upper_mark_eV": -0.3}}, "states_at_the_fermi_level_per_eV_per_atom": 0.45, "mean_states_per_eV_per_atom_in_ranges_from_the_fermi_level": {"−1.5 to 0 eV": 0.53, "−0.3 to 0 eV": 0.5, "0 to 0.3 eV": 0.5, "0 to 1.5 eV": 0.33}, "shares_at_the_fermi_level_percent": {"Al 3p": 40, "Ba 5d": 33, "Zn 3d": 1, "the rest": 25}, "states_at_the_fermi_level_per_eV_per_atom_of_its_element": {"Ba 5d": 0.75, "Zn 3d": 0.011, "Al 3p": 0.6}}, "structure": {"cell": {"a": 4.594, "c": 11.028}, "sites": [["Ba", "2g", 0, 0.5, 0.2592], ["Mg", "1a", 0, 0, 0], ["Zn", "1c", 0.5, 0.5, 0.5], ["Zn", "1d", 0, 0, 0.5], ["Zn", "2g", 0, 0.5, 0.8654], ["Al", "1b", 0.5, 0.5, 0], ["Al", "2g", 0, 0.5, 0.6213]], "relaxed_in": "r²SCAN", "starting_structure": "a calculated one from the Alexandria database"}, "ground_state": {"method": "r²SCAN", "program": "our DFT code", "energy_above_hull_meV_per_atom": 35, "magnetic_order": "ferromagnetic", "kind_of_order_is_decided_in_this_method": false}, "notes_on_the_results": {"notes": ["Within 1.5 eV of the Fermi level the density of states, per eV and atom and averaged over about 0.1 eV, is highest (0.76) at −0.65 eV. It stays above half of that from −1.48 to +0.47 eV. Within 1.5 eV of the Fermi level it is lowest (0.21) at +1.45 eV.", "The remaining notes are on the crystal's structure and ground state.", "The magnetic order is undecided, since no order with opposed spins was tried. DFT often gives a metal weak moments that the real one lacks, so this one's may not be real."]}, "run_times": {"this_property": ["Our DFT code, r²SCAN single point with density of states, 2 runs (10 atoms, 256 k-points, 1,176-point k-mesh for the density of states, spin-polarised): 67 to 68 s each on 16 vCPUs (AMD EPYC).", "Of these, the runs added for the analysis of the shells (methods run: r²SCAN) used 18 vCPU-minutes.", "Of these, the runs added for the analysis of the Fermi level (methods run: r²SCAN) used 18 vCPU-minutes.", "A calculation may also rest on runs that weren't added for it."]}}